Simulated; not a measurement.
{"material": "amorphous Ga₀.₉Zn₀.₁O₁.₄₅ on Si", "family": "amorphous insulators on silicon, germanium and other cubic channels", "design": {"channel": "Si", "host": "Ga", "guest": "Zn", "share": 0.1, "nitrogen": 0}, "what": "one periodic stack of amorphous Ga₀.₉Zn₀.₁O₁.₄₅ and Si(001), with two interfaces", "formula": "Ga50Zn6O97Si88", "method": "A stack is periodic, with two abrupt interfaces on Si(001), and has no native oxide, interlayer, hydrogen or fixed charge. The insulator has just enough extra anions to take the electrons of the faces' cut bonds. The insulator was melted and quenched between the faces by the learned potential PET-MAD, with every mass set to 25 u, under restraints that keep the channel whole, its back bonds free of anions, the anions apart and the film unpolarised. Then r²SCAN relaxed it for up to about eight steps at one k-point, with the channel's inner planes held, and lined up the two sides by the potentials at their atoms. The insulator's edges are medians over 6 cells of the glass alone, which PET-MAD quenched and r²SCAN relaxed. They are from PBE0 with 1/ε∞ of exact exchange, in one snapshot of PET-MAD's zero-point and 300 K vibrations. The channel's edges are HSE06's at r²SCAN's lattice, with the valence edge raised as spin–orbit coupling raises r²SCAN's. The code is our DFT code, but for the channel's lattice and spin–orbit shift and the glass's ε∞, which are VASP's.", "check_against_measurements": {"summary": "This method failed its check, against internal photoemission from one group on 12 channels and photoemission from seven groups on silicon. Between channels, a change in the insulator's conduction edge over the channel's valence edge was 0.68 eV off (root mean square), where 0.5 was allowed and predicting no change gives 0.70. A change of insulator was 0.69 eV off for electrons, against 0.64, and 0.87 for holes, against 0.92. Without silica, both were about twice as far off as predicting no change. Against internal photoemission, the conduction edges of insulators other than silica lay 0.5 eV too low on silicon, on average, and 0.5 eV too high on germanium. Barriers for holes were 0.7 eV too high on average, and Al₂O₃'s and HfO₂'s on silicon 0.9 to 2.3 eV too high. Nine of the alloy channels weren't compared, SiGe among them. The channel's gap, which the barrier for electrons subtracts, is unchecked, as are the density, the permittivity and the bonds.", "properties": {}}, "caveats": ["The potential feels no long-range field, and it sets where the ions near the interface end up, and so the interface's dipole. Melting eight pairs again in r²SCAN moved their mean barriers by up to 0.7 eV, and the standard errors leave that out.", "A stack has a gap if r²SCAN gives it over 0.3 eV at its one k-point. The others are averaged in, and the mean is unsound if they are the majority.", "By our own rule, a cell is partly crystallised if its cations' strongest Bragg peak is over half a perfect crystal's. Glassy ones have 0.15 to 0.4 of it, and some lie between.", "The hybrid's gaps of these glasses can miss those of real films by about 2 eV either way. Silica's is 9.9 eV against a measured 8.9 (Afanas'ev and Stesmans, 2000)."], "this_stack": {"electron_barrier_ev": null, "hole_barrier_ev": null, "r2scan_gap_at_one_k_point_ev": 0.076}, "mean_of_all_stacks": {"electron_barrier_ev": null, "hole_barrier_ev": null, "percent_with_a_gap": 20.0}, "partly_crystallised": false, "strongest_bragg_peak_of_the_cations": 0.234, "mean_atom_of_the_channel_faces": {"bonds_to_insulator_anions": 2.125, "bonds_to_insulator_cations": 0.062, "bonds_along_the_face": 0.0, "share_with_under_four_bonds": 0.0}, "largest_force_left_ev_angstrom": 0.055, "quench_ps": 14.1, "structure_from_learned_potential": {"lattice_angstrom": [[10.88, 0.0, 0.0], [0.0, 10.88, 0.0], [0.0, 0.0, 32.594]], "sites_fractional": [["Si", 0.9794, 0.9778, 0.4169], ["Si", 0.2803, 0.2817, 0.4131], ["Si", 0.0018, 0.4796, 0.4145], ["Si", 0.2769, 0.776, 0.417], ["Si", 0.4705, 0.0054, 0.4302], ["Si", 0.7013, 0.205, 0.4236], ["Si", 0.4919, 0.4808, 0.4217], ["Si", 0.7764, 0.7676, 0.417], ["Si", 0.1363, 0.3786, 0.3709], ["Si", 0.3774, 0.1222, 0.3767], ["Si", 0.1282, 0.8763, 0.3756], ["Si", 0.3838, 0.626, 0.3783], ["Si", 0.6272, 0.3675, 0.379], ["Si", 0.8658, 0.1251, 0.3796], ["Si", 0.6187, 0.8774, 0.3806], ["Si", 0.8825, 0.6235, 0.3757], ["Si", 0.9969, 0.2477, 0.3356], ["Si", 0.2498, 0.0031, 0.334], ["Si", 0.0035, 0.7503, 0.3337], ["Si", 0.258, 0.5088, 0.3329], ["Si", 0.5009, 0.2495, 0.3347], ["Si", 0.7461, 0.997, 0.3359], ["Si", 0.5055, 0.7516, 0.3355], ["Si", 0.7504, 0.497, 0.3358], ["Si", 0.125, 0.125, 0.2921], ["Si", 0.375, 0.375, 0.2921], ["Si", 0.125, 0.625, 0.2921], ["Si", 0.375, 0.875, 0.2921], ["Si", 0.625, 0.125, 0.2921], ["Si", 0.875, 0.375, 0.2921], ["Si", 0.625, 0.625, 0.2921], ["Si", 0.875, 0.875, 0.2921], ["Si", 0.0, 0.0, 0.2503], ["Si", 0.25, 0.25, 0.2503], ["Si", 0.0, 0.5, 0.2503], ["Si", 0.25, 0.75, 0.2503], ["Si", 0.5, 0.0, 0.2503], ["Si", 0.75, 0.25, 0.2503], ["Si", 0.5, 0.5, 0.2503], ["Si", 0.75, 0.75, 0.2503], ["Si", 0.125, 0.375, 0.2086], ["Si", 0.375, 0.125, 0.2086], ["Si", 0.125, 0.875, 0.2086], ["Si", 0.375, 0.625, 0.2086], ["Si", 0.625, 0.375, 0.2086], ["Si", 0.875, 0.125, 0.2086], ["Si", 0.625, 0.875, 0.2086], ["Si", 0.875, 0.625, 0.2086], ["Si", 0.0, 0.25, 0.1669], ["Si", 0.25, 0.0, 0.1669], ["Si", 0.0, 0.75, 0.1669], ["Si", 0.25, 0.5, 0.1669], ["Si", 0.5, 0.25, 0.1669], ["Si", 0.75, 0.0, 0.1669], ["Si", 0.5, 0.75, 0.1669], ["Si", 0.75, 0.5, 0.1669], ["Si", 0.125, 0.125, 0.1252], ["Si", 0.375, 0.375, 0.1252], ["Si", 0.125, 0.625, 0.1252], ["Si", 0.375, 0.875, 0.1252], ["Si", 0.625, 0.125, 0.1252], ["Si", 0.875, 0.375, 0.1252], ["Si", 0.625, 0.625, 0.1252], ["Si", 0.875, 0.875, 0.1252], ["Si", 0.002, 0.9966, 0.083], ["Si", 0.2485, 0.2522, 0.0817], ["Si", 0.0065, 0.499, 0.0813], ["Si", 0.2514, 0.7445, 0.083], ["Si", 0.5085, 0.9975, 0.0815], ["Si", 0.7512, 0.2437, 0.0829], ["Si", 0.5029, 0.5009, 0.0827], ["Si", 0.7505, 0.7476, 0.0812], ["Si", 0.1324, 0.3771, 0.0347], ["Si", 0.3824, 0.129, 0.0428], ["Si", 0.1243, 0.8674, 0.042], ["Si", 0.3798, 0.6264, 0.0395], ["Si", 0.6296, 0.373, 0.0423], ["Si", 0.8759, 0.1163, 0.0397], ["Si", 0.6278, 0.8699, 0.0347], ["Si", 0.8888, 0.632, 0.0413], ["Si", 0.9794, 0.2606, 0.9983], ["Si", 0.2687, 0.987, 0.0051], ["Si", 0.0113, 0.7801, 0.9843], ["Si", 0.2863, 0.4879, 0.9926], ["Si", 0.4846, 0.2709, 0.9985], ["Si", 0.7827, 0.9687, 0.9931], ["Si", 0.4689, 0.7745, 0.9932], ["Si", 0.7823, 0.4805, 0.0048], ["Zn", 0.4181, 0.3389, 0.6657], ["O", 0.3253, 0.6697, 0.7979], ["O", 0.0162, 0.4806, 0.672], ["Ga", 0.3436, 0.6615, 0.7344], ["Ga", 0.9455, 0.5516, 0.8787], ["O", 0.3817, 0.3812, 0.431], ["Ga", 0.8555, 0.2828, 0.5935], ["Ga", 0.2347, 0.9649, 0.7629], ["O", 0.7898, 0.8359, 0.8519], ["Ga", 0.0428, 0.0683, 0.8489], ["O", 0.7669, 0.4212, 0.6114], ["Ga", 0.3192, 0.7257, 0.627], ["O", 0.2772, 0.3438, 0.5759], ["O", 0.5349, 0.3772, 0.5416], ["Ga", 0.5277, 0.4137, 0.7542], ["Ga", 0.0416, 0.6884, 0.5847], ["O", 0.8791, 0.8716, 0.4279], ["O", 0.329, 0.6293, 0.6762], ["Ga", 0.1217, 0.2542, 0.6456], ["O", 0.9571, 0.9986, 0.8951], ["O", 0.2033, 0.2418, 0.4523], ["O", 0.2894, 0.7098, 0.8844], ["O", 0.5512, 0.0137, 0.7071], ["Ga", 0.7939, 0.9662, 0.8907], ["O", 0.4734, 0.116, 0.5595], ["Ga", 0.1427, 0.2343, 0.5623], ["O", 0.3909, 0.1532, 0.8389], ["O", 0.9921, 0.194, 0.9519], ["Ga", 0.6732, 0.4726, 0.9169], ["Ga", 0.2867, 0.2303, 0.7994], ["Ga", 0.688, 0.7191, 0.7474], ["O", 0.0132, 0.2217, 0.6884], ["O", 0.9069, 0.3729, 0.4313], ["O", 0.1761, 0.3607, 0.8122], ["Ga", 0.0928, 0.0102, 0.9331], ["Ga", 0.5514, 0.083, 0.8331], ["O", 0.5218, 0.2832, 0.7159], ["O", 0.3183, 0.5244, 0.5149], ["Ga", 0.6048, 0.821, 0.6308], ["O", 0.0288, 0.023, 0.4612], ["O", 0.8005, 0.448, 0.5133], ["O", 0.1814, 0.0396, 0.883], ["Ga", 0.4888, 0.1359, 0.7388], ["O", 0.0558, 0.5086, 0.4635], ["Ga", 0.673, 0.3302, 0.6531], ["Ga", 0.7549, 0.2383, 0.7539], ["O", 0.9392, 0.9982, 0.8082], ["Zn", 0.893, 0.6213, 0.6688], ["O", 0.3904, 0.6079, 0.5859], ["O", 0.564, 0.8181, 0.7717], ["O", 0.1686, 0.6119, 0.6177], ["Zn", 0.6312, 0.1003, 0.5919], ["O", 0.0194, 0.7248, 0.6982], ["O", 0.1675, 0.1226, 0.611], ["Ga", 0.9446, 0.375, 0.7095], ["O", 0.7496, 0.2075, 0.5575], ["O", 0.2718, 0.5644, 0.9491], ["O", 0.1383, 0.1199, 0.7986], ["O", 0.5349, 0.6948, 0.8572], ["Ga", 0.4639, 0.7784, 0.8149], ["Ga", 0.0434, 0.6404, 0.7469], ["O", 0.9187, 0.4626, 0.8293], ["Ga", 0.4774, 0.5449, 0.5364], ["Ga", 0.8121, 0.4938, 0.7871], ["Ga", 0.0701, 0.8805, 0.6831], ["O", 0.5563, 0.4517, 0.6629], ["O", 0.3347, 0.1065, 0.757], ["O", 0.7395, 0.6402, 0.7978], ["Ga", 0.9902, 0.0901, 0.7621], ["O", 0.3857, 0.3764, 0.9842], ["Ga", 0.177, 0.953, 0.596], ["O", 0.6193, 0.1217, 0.7806], ["O", 0.3258, 0.8395, 0.7304], ["O", 0.2, 0.0689, 0.9706], ["O", 0.1055, 0.5933, 0.5425], ["Zn", 0.6854, 0.966, 0.748], ["Ga", 0.1858, 0.7298, 0.8356], ["Ga", 0.8958, 0.8345, 0.8032], ["O", 0.0268, 0.6444, 0.9639], ["O", 0.5175, 0.4849, 0.9], ["O", 0.8755, 0.3684, 0.9897], ["O", 0.8869, 0.8686, 0.9777], ["O", 0.7515, 0.6051, 0.7078], ["O", 0.2426, 0.3626, 0.6649], ["Ga", 0.3619, 0.021, 0.5285], ["O", 0.7542, 0.7012, 0.4611], ["Ga", 0.6665, 0.1735, 0.9254], ["Ga", 0.6809, 0.3102, 0.5188], ["O", 0.5035, 0.5768, 0.737], ["Zn", 0.8729, 0.8951, 0.6063], ["Ga", 0.1834, 0.5279, 0.6731], ["O", 0.3848, 0.8741, 0.4261], ["Ga", 0.9393, 0.3816, 0.4863], ["O", 0.8259, 0.0881, 0.7306], ["O", 0.0225, 0.3058, 0.5992], ["O", 0.5964, 0.7775, 0.692], ["Ga", 0.5983, 0.6014, 0.6808], ["Ga", 0.7369, 0.5768, 0.5891], ["Ga", 0.4566, 0.8784, 0.6966], ["O", 0.7099, 0.535, 0.9662], ["O", 0.2996, 0.9007, 0.5627], ["O", 0.5398, 0.2037, 0.9578], ["O", 0.029, 0.859, 0.5811], ["O", 0.4388, 0.8511, 0.6389], ["O", 0.6395, 0.6115, 0.5417], ["O", 0.7816, 0.1858, 0.6366], ["O", 0.7006, 0.9346, 0.6061], ["O", 0.3949, 0.3645, 0.7841], ["O", 0.9427, 0.5007, 0.7499], ["Ga", 0.699, 0.6885, 0.852], ["Ga", 0.4361, 0.6308, 0.9063], ["O", 0.81, 0.8402, 0.7544], ["O", 0.0384, 0.7343, 0.7942], ["Ga", 0.3144, 0.0007, 0.8529], ["O", 0.1059, 0.8426, 0.9469], ["O", 0.4678, 0.9331, 0.8423], ["O", 0.6379, 0.6586, 0.6256], ["O", 0.5989, 0.098, 0.4291], ["O", 0.5022, 0.7234, 0.9482], ["O", 0.1962, 0.5625, 0.7375], ["O", 0.7283, 0.2521, 0.47], ["Ga", 0.7012, 0.5739, 0.4888], ["O", 0.6702, 0.0857, 0.8739], ["O", 0.7411, 0.0234, 0.9454], ["O", 0.5311, 0.2465, 0.6253], ["O", 0.8836, 0.6617, 0.6064], ["O", 0.78, 0.3256, 0.7028], ["Ga", 0.0134, 0.3277, 0.8178], ["O", 0.7553, 0.3124, 0.9117], ["O", 0.0265, 0.2663, 0.5158], ["O", 0.9305, 0.2587, 0.7705], ["O", 0.2152, 0.7255, 0.4591], ["O", 0.7776, 0.5808, 0.8853], ["O", 0.9423, 0.9669, 0.6575], ["O", 0.5509, 0.5217, 0.4675], ["O", 0.367, 0.8855, 0.9864], ["O", 0.1956, 0.8595, 0.6447], ["Ga", 0.2475, 0.52, 0.5703], ["Ga", 0.8785, 0.1131, 0.6761], ["Ga", 0.112, 0.1452, 0.4831], ["O", 0.4299, 0.0324, 0.478], ["Zn", 0.2762, 0.4944, 0.795], ["Ga", 0.4407, 0.2735, 0.5755], ["O", 0.0927, 0.9785, 0.7308], ["O", 0.2079, 0.1117, 0.5288], ["O", 0.0623, 0.6747, 0.8736], ["O", 0.2356, 0.8914, 0.8154], ["Ga", 0.1809, 0.5957, 0.4897], ["O", 0.6846, 0.3801, 0.7788], ["Ga", 0.1555, 0.6734, 0.9251], ["O", 0.0129, 0.4366, 0.9097], ["O", 0.9745, 0.2218, 0.8595], ["Ga", 0.9318, 0.295, 0.9107]]}, "structure_after_r2scan": {"lattice_angstrom": [[10.88, 0.0, 0.0], [0.0, 10.88, 0.0], [0.0, 0.0, 32.594]], "sites_fractional": [["Si", 0.9805, 0.9803, 0.4185], ["Si", 0.2652, 0.2927, 0.4137], ["Si", 0.993, 0.4861, 0.4155], ["Si", 0.288, 0.7851, 0.4175], ["Si", 0.4429, 0.0257, 0.4341], ["Si", 0.6832, 0.1918, 0.4234], ["Si", 0.4868, 0.4791, 0.4203], ["Si", 0.7817, 0.7673, 0.4197], ["Si", 0.126, 0.387, 0.3708], ["Si", 0.3615, 0.1338, 0.377], ["Si", 0.1304, 0.8797, 0.3777], ["Si", 0.3823, 0.6271, 0.3789], ["Si", 0.6207, 0.3614, 0.3796], ["Si", 0.8628, 0.1254, 0.3822], ["Si", 0.6437, 0.8583, 0.373], ["Si", 0.8772, 0.6256, 0.3752], ["Si", 0.9936, 0.2476, 0.3361], ["Si", 0.248, 0.0025, 0.3341], ["Si", 0.0054, 0.752, 0.3347], ["Si", 0.257, 0.5099, 0.333], ["Si", 0.4971, 0.2478, 0.3346], ["Si", 0.7523, 0.0027, 0.3348], ["Si", 0.5011, 0.7486, 0.3346], ["Si", 0.7469, 0.4934, 0.3363], ["Si", 0.125, 0.125, 0.2921], ["Si", 0.375, 0.375, 0.2921], ["Si", 0.125, 0.625, 0.2921], ["Si", 0.375, 0.875, 0.2921], ["Si", 0.625, 0.125, 0.2921], ["Si", 0.875, 0.375, 0.2921], ["Si", 0.625, 0.625, 0.2921], ["Si", 0.875, 0.875, 0.2921], ["Si", 0.0, 0.0, 0.2503], ["Si", 0.25, 0.25, 0.2503], ["Si", 0.0, 0.5, 0.2503], ["Si", 0.25, 0.75, 0.2503], ["Si", 0.5, 0.0, 0.2503], ["Si", 0.75, 0.25, 0.2503], ["Si", 0.5, 0.5, 0.2503], ["Si", 0.75, 0.75, 0.2503], ["Si", 0.125, 0.375, 0.2086], ["Si", 0.375, 0.125, 0.2086], ["Si", 0.125, 0.875, 0.2086], ["Si", 0.375, 0.625, 0.2086], ["Si", 0.625, 0.375, 0.2086], ["Si", 0.875, 0.125, 0.2086], ["Si", 0.625, 0.875, 0.2086], ["Si", 0.875, 0.625, 0.2086], ["Si", 0.0, 0.25, 0.1669], ["Si", 0.25, 0.0, 0.1669], ["Si", 0.0, 0.75, 0.1669], ["Si", 0.25, 0.5, 0.1669], ["Si", 0.5, 0.25, 0.1669], ["Si", 0.75, 0.0, 0.1669], ["Si", 0.5, 0.75, 0.1669], ["Si", 0.75, 0.5, 0.1669], ["Si", 0.125, 0.125, 0.1252], ["Si", 0.375, 0.375, 0.1252], ["Si", 0.125, 0.625, 0.1252], ["Si", 0.375, 0.875, 0.1252], ["Si", 0.625, 0.125, 0.1252], ["Si", 0.875, 0.375, 0.1252], ["Si", 0.625, 0.625, 0.1252], ["Si", 0.875, 0.875, 0.1252], ["Si", 0.9999, 0.9982, 0.0837], ["Si", 0.2454, 0.2554, 0.0823], ["Si", 0.0035, 0.5015, 0.0817], ["Si", 0.2489, 0.7467, 0.0836], ["Si", 0.5045, 0.0007, 0.0822], ["Si", 0.7479, 0.2464, 0.0834], ["Si", 0.5008, 0.5025, 0.083], ["Si", 0.748, 0.7498, 0.0818], ["Si", 0.1285, 0.3809, 0.035], ["Si", 0.3767, 0.1311, 0.044], ["Si", 0.1209, 0.8691, 0.0432], ["Si", 0.3772, 0.6303, 0.0404], ["Si", 0.6252, 0.3738, 0.0424], ["Si", 0.8723, 0.1188, 0.0411], ["Si", 0.622, 0.8727, 0.0363], ["Si", 0.8854, 0.6355, 0.0416], ["Si", 0.9748, 0.2631, 0.0003], ["Si", 0.2621, 0.9898, 0.007], ["Si", 0.0013, 0.7813, 0.9883], ["Si", 0.2813, 0.4941, 0.9943], ["Si", 0.4749, 0.2741, 0.0007], ["Si", 0.7748, 0.9727, 0.9963], ["Si", 0.4637, 0.7798, 0.995], ["Si", 0.778, 0.4826, 0.0066], ["Zn", 0.3937, 0.3521, 0.6685], ["O", 0.2988, 0.6789, 0.8013], ["O", 0.9896, 0.5014, 0.6723], ["Ga", 0.3171, 0.6754, 0.7374], ["Ga", 0.9268, 0.5606, 0.8813], ["O", 0.3737, 0.3844, 0.4309], ["Ga", 0.8331, 0.2983, 0.5953], ["Ga", 0.209, 0.9797, 0.7673], ["O", 0.7664, 0.8412, 0.8555], ["Ga", 0.0195, 0.0749, 0.8525], ["O", 0.745, 0.4375, 0.6133], ["Ga", 0.2959, 0.7421, 0.6297], ["O", 0.2584, 0.3596, 0.5772], ["O", 0.5188, 0.3905, 0.5433], ["Ga", 0.5023, 0.4264, 0.758], ["Ga", 0.021, 0.7046, 0.5851], ["O", 0.8833, 0.8709, 0.4304], ["O", 0.3019, 0.6456, 0.6786], ["Ga", 0.0981, 0.2669, 0.6478], ["O", 0.9371, 0.0015, 0.8979], ["O", 0.1907, 0.2542, 0.4535], ["O", 0.2728, 0.7207, 0.8872], ["O", 0.5244, 0.0273, 0.7102], ["Ga", 0.7743, 0.9707, 0.894], ["O", 0.4557, 0.1306, 0.5612], ["Ga", 0.1241, 0.2503, 0.5648], ["O", 0.3678, 0.1597, 0.8423], ["O", 0.9851, 0.1966, 0.9534], ["Ga", 0.6577, 0.4775, 0.9206], ["Ga", 0.2644, 0.2403, 0.8034], ["Ga", 0.6601, 0.7312, 0.7512], ["O", 0.9865, 0.2397, 0.6899], ["O", 0.9, 0.3802, 0.4339], ["O", 0.1504, 0.368, 0.8136], ["Ga", 0.075, 0.0183, 0.9369], ["Ga", 0.5289, 0.0901, 0.8369], ["O", 0.4914, 0.2981, 0.7191], ["O", 0.3062, 0.5413, 0.5169], ["Ga", 0.5822, 0.8369, 0.635], ["O", 0.0276, 0.0299, 0.4626], ["O", 0.7823, 0.4523, 0.5115], ["O", 0.159, 0.0506, 0.8866], ["Ga", 0.4645, 0.1498, 0.7424], ["O", 0.0475, 0.5266, 0.4635], ["Ga", 0.649, 0.3455, 0.6545], ["Ga", 0.7337, 0.2517, 0.7563], ["O", 0.9144, 0.0064, 0.8114], ["Zn", 0.8675, 0.6438, 0.6716], ["O", 0.3706, 0.6213, 0.5891], ["O", 0.5359, 0.8274, 0.7758], ["O", 0.1465, 0.6276, 0.6184], ["Zn", 0.614, 0.1137, 0.5942], ["O", 0.9942, 0.7408, 0.7018], ["O", 0.1463, 0.1368, 0.6132], ["Ga", 0.9162, 0.3942, 0.7085], ["O", 0.7295, 0.2219, 0.5587], ["O", 0.2668, 0.5722, 0.9503], ["O", 0.1144, 0.1262, 0.8023], ["O", 0.5114, 0.6957, 0.8598], ["Ga", 0.4387, 0.7864, 0.8197], ["Ga", 0.0191, 0.6521, 0.7498], ["O", 0.8985, 0.4742, 0.8311], ["Ga", 0.4606, 0.5588, 0.5419], ["Ga", 0.7901, 0.5051, 0.7895], ["Ga", 0.0466, 0.8956, 0.6865], ["O", 0.5311, 0.4659, 0.6644], ["O", 0.3094, 0.1207, 0.7602], ["O", 0.7166, 0.6509, 0.8007], ["Ga", 0.9642, 0.0996, 0.7657], ["O", 0.3792, 0.3819, 0.9858], ["Ga", 0.153, 0.9672, 0.5991], ["O", 0.5937, 0.1329, 0.7841], ["O", 0.2979, 0.8531, 0.7335], ["O", 0.1888, 0.072, 0.9735], ["O", 0.09, 0.6126, 0.5422], ["Zn", 0.6601, 0.9805, 0.7505], ["Ga", 0.1644, 0.7406, 0.8387], ["Ga", 0.8691, 0.8436, 0.8062], ["O", 0.0213, 0.6475, 0.966], ["O", 0.5014, 0.4889, 0.9051], ["O", 0.8716, 0.3707, 0.9901], ["O", 0.8775, 0.8721, 0.9809], ["O", 0.7252, 0.6215, 0.7102], ["O", 0.2177, 0.377, 0.6666], ["Ga", 0.3399, 0.0365, 0.5331], ["O", 0.7452, 0.7092, 0.4635], ["Ga", 0.6506, 0.1758, 0.9284], ["Ga", 0.662, 0.3178, 0.5182], ["O", 0.4762, 0.588, 0.7392], ["Zn", 0.8512, 0.9047, 0.609], ["Ga", 0.1587, 0.542, 0.6742], ["O", 0.4079, 0.8794, 0.4243], ["Ga", 0.9323, 0.4004, 0.4886], ["O", 0.7999, 0.1012, 0.7322], ["O", 0.0008, 0.3189, 0.6009], ["O", 0.5671, 0.7903, 0.6952], ["Ga", 0.5721, 0.6145, 0.6835], ["Ga", 0.7165, 0.5948, 0.5917], ["Ga", 0.4281, 0.8934, 0.6996], ["O", 0.7092, 0.5419, 0.9679], ["O", 0.2778, 0.9147, 0.5662], ["O", 0.5212, 0.2036, 0.9593], ["O", 0.0088, 0.8756, 0.5826], ["O", 0.415, 0.8663, 0.6416], ["O", 0.6228, 0.6232, 0.5426], ["O", 0.7592, 0.2006, 0.6382], ["O", 0.679, 0.9488, 0.6097], ["O", 0.3729, 0.3767, 0.7894], ["O", 0.9175, 0.5121, 0.7511], ["Ga", 0.6754, 0.6939, 0.8555], ["Ga", 0.4163, 0.6335, 0.9113], ["O", 0.7808, 0.853, 0.7579], ["O", 0.0118, 0.7451, 0.7972], ["Ga", 0.293, 0.0088, 0.858], ["O", 0.0908, 0.8493, 0.9489], ["O", 0.4461, 0.9398, 0.848], ["O", 0.6161, 0.6742, 0.6283], ["O", 0.5901, 0.0665, 0.4265], ["O", 0.4964, 0.729, 0.9498], ["O", 0.1713, 0.5745, 0.7398], ["O", 0.6895, 0.2408, 0.4703], ["Ga", 0.684, 0.5816, 0.4899], ["O", 0.6505, 0.0895, 0.8773], ["O", 0.7284, 0.0277, 0.9489], ["O", 0.5092, 0.2608, 0.6275], ["O", 0.8617, 0.6835, 0.6078], ["O", 0.7536, 0.3396, 0.7044], ["Ga", 0.9885, 0.3353, 0.8213], ["O", 0.7389, 0.3158, 0.9156], ["O", 0.0137, 0.2808, 0.517], ["O", 0.9045, 0.2653, 0.775], ["O", 0.2281, 0.7429, 0.4611], ["O", 0.7583, 0.5864, 0.8875], ["O", 0.9195, 0.9804, 0.6599], ["O", 0.5457, 0.5229, 0.4647], ["O", 0.3605, 0.8892, 0.9877], ["O", 0.1723, 0.8751, 0.6479], ["Ga", 0.2279, 0.5355, 0.5717], ["Ga", 0.8546, 0.1267, 0.6781], ["Ga", 0.0995, 0.1591, 0.4847], ["O", 0.3963, 0.0476, 0.4803], ["Zn", 0.2495, 0.503, 0.7967], ["Ga", 0.4231, 0.2888, 0.5774], ["O", 0.0686, 0.9932, 0.734], ["O", 0.1906, 0.1281, 0.5314], ["O", 0.0459, 0.6807, 0.8763], ["O", 0.2144, 0.9019, 0.8193], ["Ga", 0.1733, 0.6161, 0.4905], ["O", 0.6621, 0.3936, 0.7804], ["Ga", 0.1441, 0.6853, 0.9275], ["O", 0.9957, 0.442, 0.9104], ["O", 0.9514, 0.2285, 0.8628], ["Ga", 0.9148, 0.301, 0.9146]]}, "definitions": "The barrier for holes is the channel's valence edge less the insulator's, and that for electrons is the insulator's conduction edge less the channel's. By our own rule, the glass's valence edge passes over one filled level for every 20 anions, which in oxides usually puts it 0.2 to 0.7 eV under the highest, and with nitrogen can put it further. Its conduction edge passes over up to as many empty levels that are spread over fewer than ten atoms.", "notes_on_the_results": {"why_null": "Most of this design's stacks have no gap, so charge can cross their interfaces and pin the line-up. The mean barriers are left null, as are those of each stack with no gap."}, "run_times": ["r²SCAN and HSE06 on the channel's crystal in our DFT code (8 atoms): 26 s on 16 vCPUs (Intel Xeon).", "melt, quench and vibrations of the glass with PET-MAD, 6 runs (125 atoms): 3,439 to 6,053 s each on 4 vCPUs (AMD EPYC).", "r²SCAN relaxation of the glass in our DFT code, 6 runs (125 atoms): 181 to 2,548 s each on 16 vCPUs (AMD EPYC, Intel Xeon).", "levels of the glass in our DFT code, once with HSE06 and twice with dielectric-dependent PBE0, 6 runs (125 atoms): 420 to 865 s each on 16 vCPUs (AMD EPYC, Intel Xeon).", "melt and quench of the insulator on the channel with PET-MAD, 10 runs (241 atoms): 1,138 to 1,603 s each on 16 vCPUs (AMD EPYC).", "r²SCAN relaxation of the stack in our DFT code, 10 runs (241 atoms): 120 to 418 s each on 16 vCPUs (AMD EPYC, Intel Xeon)."]}